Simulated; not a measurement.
{"formula": "MgMoN2", "space_group": "P6_3/mmc", "property": "infrared spectrum", "method": {"name": "r²SCAN, from the harmonic vibrations at Γ and the Born charges", "program": "dft", "known_error": "In our tests of r²SCAN on 200 measured infrared and Raman lines of 41 crystals, half of the frequencies were within 1.6% and nine in ten within 7%, soft ones worst, but no intensity was compared with a measurement."}, "notes": ["By symmetry, the optical modes are A1g + E1g + 2E2g, seen in Raman spectra alone; 2A2u + 2E1u, seen in infrared spectra alone; and 2B1g + 2B2u + 2E2u, seen in neither.", "The lines are at their harmonic, transverse frequencies. Stability away from Γ wasn't calculated. Only some are described one by one, mostly the strongest. Intensities are areas, averaged over directions and for a mole of the formula as it's written. A relative one has the largest as 100, and is null where symmetry forbids the line. Brackets give the direction of the field that is absorbed. Only the main shares of the kinetic energy are given. A line with no motion named may still stretch bonds."], "values": {"infrared_active_lines": 4, "strongest_line_cm-1": 579, "its_intensity_km_per_mol": 1101, "total_intensity_km_per_mol": 2204, "highest_polar_longitudinal_frequency_cm-1": 798, "lines": [{"frequency_cm-1": 123, "symmetry": "E2g", "relative_intensity": null, "raman_active": true, "kinetic_energy": "Mo 85%, N 15%"}, {"frequency_cm-1": 265, "symmetry": "E1u (⊥ c)", "relative_intensity": 15, "raman_active": false, "kinetic_energy": "Mg 79%, Mo 21%"}, {"frequency_cm-1": 406, "symmetry": "A2u (∥ c)", "relative_intensity": 40, "raman_active": false, "kinetic_energy": "Mg 83%, Mo 16%", "motion": "stretches Mg–N"}, {"frequency_cm-1": 579, "symmetry": "E1u (⊥ c)", "relative_intensity": 100, "raman_active": false, "kinetic_energy": "N 81%", "motion": "stretches Mo–N and Mg–N"}, {"frequency_cm-1": 714, "symmetry": "A2u (∥ c)", "relative_intensity": 45, "raman_active": false, "kinetic_energy": "N 80%, Mo 20%", "motion": "stretches Mo–N"}, {"frequency_cm-1": 793, "symmetry": "B2u", "relative_intensity": null, "raman_active": false, "kinetic_energy": "N 89%", "motion": "stretches Mg–N and Mo–N"}], "all_absorbing_lines_cm-1": [265, 406, 579, 714], "their_relative_intensities": [15, 40, 100, 45]}, "structure": {"cell": {"a": 2.909, "c": 10.527}, "sites": [["Mg", "2a", 0, 0, 0], ["Mo", "2c", "1/3", "2/3", 0.25], ["N", "4f", "1/3", "2/3", 0.6275]], "relaxed_in": "r²SCAN", "starting_structure": "a measured one from the Crystallography Open Database"}, "ground_state": {"method": "r²SCAN", "program": "dft", "energy_above_hull_meV_per_atom": 0, "magnetic_order": "none"}, "notes_on_the_results": {"notes": ["The Born charges, as means over directions and each element's atoms, are 2.48 for Mg, 1.15 for Mo and −1.81 for N.", "The remaining notes are on the crystal's structure and ground state.", "At its size, the gap in r²SCAN is typically 20 to 40% too narrow, by our tests, and can be under half the real one."]}, "run_times": {"this_property": ["r²SCAN DFPT Γ-point phonons, permittivity and Born charges with their ground state (8 atoms, 243 k-points, 400-point k-mesh for the field's response in a reduced basis): 36 s on 16 vCPUs (AMD EPYC)."]}}